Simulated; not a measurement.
{"material": "amorphous SiO₂/largely crystalline HfO₂ with an oxide layer of Be, at 3.6×10¹⁴ cations/cm²", "family": "thinner and thicker dipole layers between amorphous silica and largely crystalline hafnia", "design": {"dopant": "Be", "codopant": null, "share": 50, "cations": 4}, "added_cations_1e14_per_cm2": {"Be": 3.63}, "method": "Learned potentials made this structure. NEP89 quenched the two films, and PET-MAD relaxed them, and then, with every mass set to 25 u, melted the middle of the stack at 5000 K, held it at 3200 K for 4.5 ps, cooled it to 1400 K in 9 ps and then to 100 K, and relaxed it. r²SCAN at 500 eV (PAW, Γ point, dipole correction) then relaxed it for up to 12 steps, towards 0.12 eV/Å. Atoms tagged 0 stayed where the potentials put them, and those tagged 2 moved as one body. The undoped stacks' and crystalline oxides' values were calculated beforehand in the DFT code, with the same PAW files. A threshold shift is the vacuum step of a blank, which is the same stack with a layer of HfO₂, less this stack's. The blank's layer has as many cations as this one. What HSE06 adds to the blank is taken from a blank with eight. No cell was tested for whether bonds still join the silica to the hafnia.", "check_against_measurements": "At this dose the method failed its check. With La, Al and Y, mean shifts from the blank were 0.165 V off, where predicting no shift gives 0.166, though the three came out in the measured order. From the stack with no layer, which wasn't the check's zero, they were 0.05 V off. The measured values were interpolated or scaled from other doses, and the other elements and quantities are unchecked at this one. No measured shift was compared for Be.", "limits": "There is no silicon channel, gate metal or fixed charge, and the layer was put at the interface by hand. The potentials have no explicit long-range electrostatics. PET-MAD's energies favour large dipoles more than r²SCAN's do, so it probably exaggerates differences between layers. The slab's free faces can set its gap. The melt's height is fixed by an assumed volume for each oxide, which the added thickness mostly repeats.", "note": "This is one small glass. Its step scatters from glass to glass by 0.6 to 1.2 V, depending on the layer, so only the mean of many is a prediction. A state's shares are as the DFT code divides it among the atoms, and another division would give other shares.", "zero_of_the_shifts": "The blank only adds HfO₂ to HfO₂, which should shift nothing, yet its vacuum step lies 0.21 ± 0.05 V from that of the stack with no layer, for an unknown cause. So the zero of these shifts is unsure by about that much, and those from the blank were mostly more negative than the measured ones.", "threshold_shift_of_all_cells_V": {"mean": 0.007, "standard_error": 0.064, "cells": 128, "mean_from_the_stack_with_no_layer": 0.22}, "r2SCAN": {"vacuum_step_hafnia_less_silica_eV": -1.958, "slab_gap_eV": 3.915, "highest_filled_state_shares": {"O": 0.95, "Si": 0.03, "Hf": 0.02, "Be": 0.0}, "lowest_empty_state_shares": {"O": 0.4, "Si": 0.0, "Hf": 0.59, "Be": 0.0}, "threshold_shift_V": 0.972, "largest_force_left_eV_per_angstrom": 0.034, "dopants": {"Be": {"effective_coordination_number": 3.09, "oxygen_bond_angstrom": 1.578, "share_of_its_oxygens_on_Si": 0.42, "share_of_its_oxygens_on_Hf": 0.75}}, "Si_O_Si_bridges": 39, "oxygens_on_one_Si": 18, "O_O_bonds": 0}, "structure_from_the_learned_potentials": {"cell_angstrom": [10.5, 10.5, 27.0], "elements": "O O Si O O O O O O Si Si O Si Si Si O O O Si O O O Si O O O Si Si O O Si O O O Si O Si O O Si O O O O O Si O Si O Si Si O O Si Si Si O O O O O Si O O O O Si Si O O O O Hf Hf O Hf O O Hf O Hf O O Hf Hf O Hf O Hf O O O O O O Hf O O O O O Hf O Hf O O Hf Hf O O Hf O O O O O O O O O Hf O O O O Hf O O Hf Hf Hf O O Hf O Hf Hf O O O O O Hf O Be Be O O O O Be Be", "tags": "10000100011111010100010000011110100100011101110110011100100100010010101011121212111122212122221111112211112121212221212212112212111122222222112211111111", "positions_angstrom": [[5.513, 4.231, 10.142], [2.27, 1.735, 8.327], [4.449, 5.534, 6.129], [8.019, 7.15, 5.136], [8.524, 3.012, 6.361], [0.055, 5.137, 10.41], [5.318, 6.712, 5.388], [0.569, 9.319, 8.576], [6.514, 10.289, 7.627], [2.785, 0.76, 9.515], [1.384, 7.257, 12.259], [5.798, 8.701, 9.642], [0.233, 1.161, 11.365], [3.308, 7.72, 16.524], [6.81, 8.898, 8.444], [9.654, 0.024, 11.025], [5.598, 1.404, 5.764], [8.349, 8.996, 9.075], [6.651, 0.181, 6.028], [6.735, 7.722, 7.334], [9.37, 0.597, 7.78], [3.357, 0.328, 12.823], [8.494, 4.187, 7.474], [1.124, 5.967, 8.252], [9.398, 8.479, 6.827], [2.342, 7.92, 7.105], [1.857, 1.486, 6.739], [9.593, 3.883, 10.115], [4.005, 1.318, 10.441], [1.822, 5.716, 12.703], [7.588, 9.711, 14.564], [7.057, 4.287, 8.174], [2.704, 2.989, 12.171], [2.818, 5.676, 6.035], [5.484, 4.293, 8.518], [4.259, 4.977, 12.681], [4.62, 2.615, 6.261], [8.17, 0.663, 5.592], [8.886, 5.684, 7.057], [5.934, 8.015, 11.122], [2.141, 8.558, 12.91], [4.594, 8.338, 11.899], [1.88, 10.378, 6.507], [7.237, 8.628, 11.843], [10.176, 2.6, 10.898], [1.393, 5.832, 9.848], [4.791, 5.529, 7.724], [2.879, 4.659, 11.969], [5.111, 2.221, 12.797], [1.972, 9.331, 7.74], [1.638, 6.504, 6.785], [8.134, 4.361, 10.557], [8.586, 6.042, 16.294], [6.701, 4.922, 11.086], [9.27, 1.555, 6.457], [6.573, 7.714, 5.714], [1.569, 7.265, 10.606], [0.367, 1.914, 6.18], [4.869, 4.063, 5.529], [2.989, 8.401, 17.996], [4.868, 2.918, 7.863], [9.285, 6.987, 6.175], [3.149, 9.836, 8.732], [7.957, 10.484, 16.015], [9.59, 3.572, 8.502], [6.321, 9.27, 5.242], [3.784, 1.736, 12.006], [9.541, 9.507, 8.083], [1.58, 0.684, 10.59], [3.066, 2.214, 5.942], [2.66, 4.922, 10.352], [0.346, 6.641, 5.784], [4.71, 4.625, 17.299], [6.915, 1.822, 16.61], [3.895, 4.117, 15.432], [3.044, 0.694, 20.326], [8.987, 9.755, 13.772], [8.294, 9.785, 19.848], [6.622, 6.931, 16.262], [6.543, 7.38, 21.861], [0.068, 6.416, 16.504], [2.91, 5.47, 18.195], [6.273, 3.357, 17.731], [9.105, 8.946, 12.027], [10.044, 5.941, 20.338], [3.04, 4.567, 21.811], [8.298, 3.276, 21.434], [1.214, 4.475, 16.071], [4.796, 8.528, 21.432], [6.529, 5.83, 18.16], [1.296, 7.057, 20.045], [4.793, 1.812, 20.041], [4.795, 7.059, 20.043], [3.042, 9.817, 21.794], [6.382, 10.467, 13.869], [8.377, 9.563, 17.785], [2.897, 0.467, 18.034], [1.853, 7.236, 16.0], [6.548, 2.438, 14.75], [10.211, 5.346, 18.156], [10.043, 7.379, 21.86], [3.044, 5.94, 20.338], [10.042, 8.204, 17.421], [1.83, 0.454, 14.248], [4.525, 6.633, 16.549], [10.054, 0.258, 18.21], [6.543, 5.944, 20.335], [4.798, 9.88, 17.628], [10.048, 2.127, 21.854], [7.228, 8.168, 14.891], [8.294, 8.531, 21.433], [6.82, 4.62, 12.654], [8.299, 4.536, 19.855], [1.298, 1.811, 20.036], [1.29, 9.783, 19.847], [4.093, 9.016, 15.895], [6.546, 9.823, 21.804], [6.57, 8.533, 17.566], [4.8, 9.784, 19.848], [10.049, 4.569, 21.812], [1.229, 9.618, 17.686], [3.044, 2.124, 21.861], [1.155, 9.988, 15.786], [8.65, 2.838, 16.935], [4.79, 4.533, 19.855], [4.794, 3.276, 21.436], [0.553, 1.138, 12.969], [6.545, 4.57, 21.806], [1.63, 4.009, 17.949], [5.49, 4.089, 13.991], [8.11, 4.519, 17.706], [6.725, 0.456, 18.239], [8.293, 7.06, 20.043], [10.046, 0.692, 20.328], [6.544, 2.13, 21.857], [1.294, 8.527, 21.432], [6.544, 0.694, 20.329], [3.047, 7.377, 21.864], [10.044, 9.821, 21.803], [8.296, 1.811, 20.041], [2.416, 1.952, 15.426], [3.28, 3.008, 17.67], [1.297, 3.276, 21.434], [1.294, 4.532, 19.853], [6.04, 1.389, 13.734], [3.501, 9.154, 12.472], [6.229, 5.036, 15.651], [10.302, 7.457, 12.527], [6.391, 6.485, 10.826], [4.88, 1.084, 16.586], [2.471, 3.551, 15.431], [3.398, 1.623, 16.879]]}, "structure_after_r2SCAN": {"cell_angstrom": [10.5, 10.5, 27.0], "elements": "O O Si O O O O O O Si Si O Si Si Si O O O Si O O O Si O O O Si Si O O Si O O O Si O Si O O Si O O O O O Si O Si O Si Si O O Si Si Si O O O O O Si O O O O Si Si O O O O Hf Hf O Hf O O Hf O Hf O O Hf Hf O Hf O Hf O O O O O O Hf O O O O O Hf O Hf O O Hf Hf O O Hf O O O O O O O O O Hf O O O O Hf O O Hf Hf Hf O O Hf O Hf Hf O O O O O Hf O Be Be O O O O Be Be", "tags": "10000100011111010100010000011110100100011101110110011100100100010010101011121212111122212122221111112211112121212221212212112212111122222222112211111111", "positions_angstrom": [[5.487, 4.185, 10.137], [2.27, 1.735, 8.327], [4.449, 5.534, 6.129], [8.019, 7.15, 5.136], [8.524, 3.012, 6.361], [0.004, 5.16, 10.401], [5.318, 6.712, 5.388], [0.569, 9.319, 8.576], [6.514, 10.289, 7.627], [2.747, 0.748, 9.504], [1.31, 7.252, 12.244], [5.758, 8.645, 9.6], [0.155, 1.137, 11.315], [3.028, 7.456, 16.362], [6.81, 8.898, 8.444], [9.558, 0.028, 10.948], [5.598, 1.404, 5.764], [8.345, 8.985, 9.082], [6.651, 0.181, 6.028], [6.735, 7.722, 7.334], [9.37, 0.597, 7.78], [3.251, 0.269, 12.762], [8.494, 4.187, 7.474], [1.124, 5.967, 8.252], [9.398, 8.479, 6.827], [2.342, 7.92, 7.105], [1.857, 1.486, 6.739], [9.558, 3.889, 10.116], [3.944, 1.321, 10.434], [1.74, 5.716, 12.696], [7.356, 9.512, 14.442], [7.057, 4.287, 8.174], [2.586, 2.958, 12.178], [2.818, 5.676, 6.035], [5.484, 4.293, 8.518], [4.166, 4.92, 12.699], [4.62, 2.615, 6.261], [8.17, 0.663, 5.592], [8.886, 5.684, 7.057], [5.835, 7.966, 11.083], [2.06, 8.556, 12.939], [4.481, 8.286, 11.84], [1.88, 10.378, 6.507], [7.134, 8.601, 11.791], [10.141, 2.609, 10.909], [1.36, 5.826, 9.846], [4.791, 5.529, 7.724], [2.785, 4.629, 11.982], [4.998, 2.137, 12.746], [1.972, 9.331, 7.74], [1.638, 6.504, 6.785], [8.1, 4.354, 10.584], [8.298, 5.892, 16.182], [6.647, 4.869, 11.108], [9.27, 1.555, 6.457], [6.573, 7.714, 5.714], [1.554, 7.26, 10.606], [0.367, 1.914, 6.18], [4.869, 4.063, 5.529], [2.739, 8.129, 17.844], [4.868, 2.918, 7.863], [9.285, 6.987, 6.175], [3.149, 9.836, 8.732], [7.69, 10.231, 15.929], [9.59, 3.572, 8.502], [6.321, 9.27, 5.242], [3.645, 1.696, 11.988], [9.541, 9.507, 8.083], [1.518, 0.675, 10.558], [3.066, 2.214, 5.942], [2.599, 4.888, 10.366], [0.346, 6.641, 5.784], [4.443, 4.36, 17.233], [6.659, 1.559, 16.556], [3.71, 3.838, 15.335], [2.74, 0.402, 20.197], [8.786, 9.626, 13.698], [7.989, 9.493, 19.718], [6.307, 6.734, 16.125], [6.238, 7.088, 21.732], [-0.224, 6.155, 16.365], [2.616, 5.224, 18.067], [5.993, 3.082, 17.676], [8.998, 8.928, 11.914], [9.739, 5.649, 20.208], [2.735, 4.275, 21.682], [7.992, 2.985, 21.305], [0.987, 4.211, 15.917], [4.49, 8.236, 21.302], [6.199, 5.595, 18.06], [0.99, 6.765, 19.916], [4.488, 1.52, 19.912], [4.49, 6.768, 19.914], [2.737, 9.526, 21.665], [6.157, 10.296, 13.762], [8.118, 9.269, 17.668], [2.617, 0.199, 17.92], [1.552, 7.021, 15.857], [6.377, 2.228, 14.714], [9.929, 5.078, 18.003], [9.738, 7.088, 21.731], [2.739, 5.648, 20.208], [9.787, 7.931, 17.327], [1.656, 0.167, 14.151], [4.233, 6.349, 16.354], [9.76, -0.029, 18.091], [6.238, 5.652, 20.206], [4.512, 9.611, 17.503], [9.743, 1.835, 21.725], [6.97, 7.969, 14.761], [7.989, 8.239, 21.303], [6.724, 4.514, 12.672], [7.994, 4.244, 19.726], [0.993, 1.519, 19.906], [0.985, 9.491, 19.718], [3.839, 8.751, 15.745], [6.242, 9.531, 21.674], [6.298, 8.248, 17.463], [4.495, 9.492, 19.719], [9.744, 4.277, 21.683], [0.95, 9.33, 17.56], [2.739, 1.832, 21.732], [0.883, 9.767, 15.689], [8.374, 2.607, 16.851], [4.485, 4.241, 19.726], [4.489, 2.984, 21.307], [0.443, 1.013, 12.92], [6.24, 4.278, 21.676], [1.344, 3.762, 17.808], [5.364, 3.909, 13.956], [7.776, 4.3, 17.53], [6.439, 0.159, 18.128], [7.988, 6.768, 19.914], [9.741, 0.4, 20.199], [6.239, 1.838, 21.728], [0.99, 8.235, 21.303], [6.239, 0.402, 20.2], [2.742, 7.085, 21.734], [9.739, 9.529, 21.674], [7.991, 1.519, 19.912], [2.21, 1.685, 15.332], [2.997, 2.75, 17.573], [0.992, 2.984, 21.304], [0.99, 4.24, 19.723], [5.877, 1.234, 13.664], [3.435, 9.138, 12.442], [6.088, 4.742, 15.682], [10.23, 7.477, 12.466], [6.307, 6.429, 10.869], [4.61, 0.824, 16.492], [2.27, 3.28, 15.312], [3.126, 1.368, 16.772]]}, "run_times": ["melt and quench of 2 cells with the learned potential PET-MAD, 64 runs (152 atoms): 2,042 to 4,110 s each on 4 vCPUs (AMD EPYC, Intel Xeon).", "r²SCAN relaxation, 128 runs (152 atoms): 95 to 919 s each on 16 vCPUs (AMD EPYC, Intel Xeon).", "HSE06 single point, 4 runs (152 atoms): 384 to 696 s each on 16 vCPUs (AMD EPYC, Intel Xeon)."]}